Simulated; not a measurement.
{"formula": "Cs2Co(SO4)2·6H2O", "space_group": "P2_1/c", "property": "electric field gradients and quadrupole couplings", "method": {"name": "r²SCAN+U (U = 2.3 eV on Co)", "program": "dft", "known_error": "In our tests on 74 crystals, none a known magnet or with a U, 83 quadrupole couplings lay typically 10% from the measured ones, but small ones can be far off, and in four salts with nearly degenerate d orbitals Fe's Mössbauer splittings were mostly 1.6 to 3 times too large."}, "notes": ["The gradients are for atoms at rest. Vzz is the tensor's principal value of largest size. A coupling is the size of eQVzz/h, for the isotope's tabulated quadrupole moment Q (Stone, IAEA, INDC(NDS)-0833, 2021). A site's number counts its element's sites in the structure's order.", "The gradients are those of the magnetic state, whose order, uneven filling of the orbitals or slight distortion can give a site a gradient or an asymmetry that the structure's symmetry forbids. Where it makes a site's atoms differ, the largest is given. An NQR line leaves out the hyperfine field of that order, which would split it.", "Our tests had no ²H. Where water or a CH₃, NH₃ or NH₄ group turns, a measured coupling is an average, and can be far smaller.", "The remaining notes are on the crystal's structure and ground state.", "In our tests on oxides, the gap in r²SCAN with a U missed measured ones by 0.5 eV on average, and was about as often too wide as too narrow.", "r²SCAN+U can choose the wrong magnetic order, or give one to a crystal that really has none."], "caution": "Some of these results are doubtful; see the notes after them.", "structure": {"cell": {"a": 6.371, "b": 12.794, "c": 9.305, "beta": 106.88}, "sites": [["Cs", "4e", 0.3519, 0.1464, 0.6321], ["Co", "2a", 0, 0, 0], ["H", "4e", 0.0248, 0.6835, 0.6523], ["H", "4e", 0.0779, 0.5962, 0.7759], ["H", "4e", 0.0844, 0.1285, 0.2385], ["H", "4e", 0.3118, 0.6406, 0.5214], ["H", "4e", 0.3155, 0.0972, 0.2151], ["H", "4e", 0.3335, 0.5628, 0.399], ["S", "4e", 0.2611, 0.6444, 0.1018], ["O", "4e", 0.0023, 0.1097, 0.8297], ["O", "4e", 0.0613, 0.6817, 0.1387], ["O", "4e", 0.16, 0.1112, 0.1638], ["O", "4e", 0.1999, 0.5779, 0.9663], ["O", "4e", 0.2949, 0.5663, 0.4935], ["O", "4e", 0.3906, 0.7355, 0.0782], ["O", "4e", 0.3985, 0.5819, 0.2299]], "relaxed_in": "r²SCAN+U (U = 2.3 eV on Co)", "starting_structure": "a calculated one from the Materials Project"}, "values": {"sites": {"Cs": {"Vzz_1e21_V_per_m2": 2.97, "asymmetry": 0.91, "isotope": "133Cs", "quadrupole_coupling_size_MHz": 0.246, "highest_NQR_line_MHz": 0.048}, "Co": {"Vzz_1e21_V_per_m2": 10.6, "asymmetry": 0.24, "Vzz_axis": "at 61° to its shortest bond (to O)", "isotope": "59Co", "quadrupole_coupling_size_MHz": 108, "highest_NQR_line_MHz": 22.9}, "H1": {"Vzz_1e21_V_per_m2": 3.27, "asymmetry": 0.11, "isotope": "2H", "quadrupole_coupling_size_MHz": 0.226, "highest_NQR_line_MHz": 0.176}, "H2": {"Vzz_1e21_V_per_m2": 3.29, "asymmetry": 0.12, "isotope": "2H", "quadrupole_coupling_size_MHz": 0.227, "highest_NQR_line_MHz": 0.177}, "H3": {"Vzz_1e21_V_per_m2": 3.45, "asymmetry": 0.12, "isotope": "2H", "quadrupole_coupling_size_MHz": 0.239, "highest_NQR_line_MHz": 0.186}, "H4": {"Vzz_1e21_V_per_m2": 3.26, "asymmetry": 0.13, "isotope": "2H", "quadrupole_coupling_size_MHz": 0.226, "highest_NQR_line_MHz": 0.176}, "H5": {"Vzz_1e21_V_per_m2": 3.3, "asymmetry": 0.12, "isotope": "2H", "quadrupole_coupling_size_MHz": 0.228, "highest_NQR_line_MHz": 0.178}, "H6": {"Vzz_1e21_V_per_m2": 3.4, "asymmetry": 0.12, "isotope": "2H", "quadrupole_coupling_size_MHz": 0.235, "highest_NQR_line_MHz": 0.184}, "S": {"Vzz_1e21_V_per_m2": -0.64, "asymmetry": 0.89, "isotope": "33S", "quadrupole_coupling_size_MHz": 1.08, "highest_NQR_line_MHz": 0.609}, "O1": {"Vzz_1e21_V_per_m2": -13.2, "asymmetry": 0.7, "isotope": "17O", "quadrupole_coupling_size_MHz": 8.15, "highest_NQR_line_MHz": 2.26}, "O2": {"Vzz_1e21_V_per_m2": 13.6, "asymmetry": 0.14, "isotope": "17O", "quadrupole_coupling_size_MHz": 8.44, "highest_NQR_line_MHz": 2.52}, "O3": {"Vzz_1e21_V_per_m2": -13.0, "asymmetry": 0.78, "isotope": "17O", "quadrupole_coupling_size_MHz": 8.06, "highest_NQR_line_MHz": 2.21}, "O4": {"Vzz_1e21_V_per_m2": 13.5, "asymmetry": 0.05, "isotope": "17O", "quadrupole_coupling_size_MHz": 8.36, "highest_NQR_line_MHz": 2.51}, "O5": {"Vzz_1e21_V_per_m2": -13.0, "asymmetry": 0.69, "isotope": "17O", "quadrupole_coupling_size_MHz": 8.04, "highest_NQR_line_MHz": 2.24}, "O6": {"Vzz_1e21_V_per_m2": 13.4, "asymmetry": 0.11, "isotope": "17O", "quadrupole_coupling_size_MHz": 8.29, "highest_NQR_line_MHz": 2.48}, "O7": {"Vzz_1e21_V_per_m2": 13.5, "asymmetry": 0.16, "isotope": "17O", "quadrupole_coupling_size_MHz": 8.36, "highest_NQR_line_MHz": 2.49}}}, "ground_state": {"method": "r²SCAN+U", "program": "dft", "energy_above_hull_meV_per_atom": 0, "magnetic_order": "ferromagnetic", "kind_of_order_is_decided_in_this_method": false}, "notes_on_the_results": {"notes": ["By Löwdin's projections, Co's d orbitals hold 7.20 electrons, and dxy + dx²−y² − (dxz + dyz)/2 − dz² is +0.36, with z along the axis of Vzz. These counts move charge from anions to cations, so they compare only between sites with like neighbours, and to about 0.03 electron. A positive imbalance makes Vzz more positive, but uneven p orbitals, which aren't counted, often outweigh it.", "Where the asymmetry is near 1, Vzz's sign and axis say little.", "The remaining notes are on the crystal's structure and ground state.", "The magnetic order is undecided, since the lowest states are too close to rank with confidence.", "The electrons with a U may settle in several states, and this is the lowest that a search found in this cell."]}, "run_times": {"this_property": ["r²SCAN+U single point with electric field gradients (62 atoms, 63 k-points, spin-polarised): 81 s on 16 vCPUs (AMD EPYC).", "r²SCAN+U single point (62 atoms, 63 k-points, spin-polarised): 1.7 min on 16 vCPUs (AMD EPYC).", "Together these used 49 vCPU-minutes."]}}